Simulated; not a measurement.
{"formula": "Li3BO3", "space_group": "P2_1/c", "property": "spin–orbit splittings at the band edges", "method": {"name": "r²SCAN with spin–orbit coupling", "program": "dft", "known_error": "In our tests on 11 semiconductors with no atom heavier than tellurium, r²SCAN's split-off energies were typically 5% under the measured ones (in Carrier and Wei, arXiv:cond-mat/0403409), while its gaps are usually too narrow, and its spin splittings have had only one test against measurement (Sakano et al., arXiv:1205.3005)."}, "notes": ["The bands, and so the gap, were made self-consistent with spin–orbit coupling, with no atom moved.", "The crystal has an inversion, which with time reversal keeps every level twofold, so no band's spins are split.", "Coordinates of k are in the reciprocal axes of the conventional cell.", "The remaining notes are on the crystal's structure and ground state.", "The gap in r²SCAN is typically 20 to 30% too narrow, by our tests."], "structure": {"cell": {"a": 3.24, "b": 9.143, "c": 8.272, "beta": 101}, "sites": [["Li", "4e", 0.0087, 0.2324, 0.4826], ["Li", "4e", 0.2239, 0.0231, 0.8879], ["Li", "4e", 0.4076, 0.5729, 0.8671], ["B", "4e", 0.302, 0.1861, 0.2458], ["O", "4e", 0.1363, 0.1736, 0.7215], ["O", "4e", 0.2725, 0.0935, 0.1118], ["O", "4e", 0.4728, 0.1375, 0.4015]], "relaxed_in": "r²SCAN", "starting_structure": "a measured one from the Crystallography Open Database"}, "values": {"r²SCAN_gap_without_the_coupling_eV": 6.13, "r²SCAN_gap_with_the_coupling_eV": 6.13, "valence_top_at": "near k = (0.08, 0, 0.04)", "conduction_bottom_at": "Γ", "valence_spin_splitting_meV": 0, "valence_spin_splitting_coefficient_α_eV_Å": 0, "conduction_spin_splitting_meV": 0, "conduction_spin_splitting_coefficient_α_eV_Å": 0}, "ground_state": {"method": "r²SCAN", "program": "dft", "energy_above_hull_meV_per_atom": 0, "magnetic_order": "none"}, "notes_on_the_results": {"notes": ["Without the coupling, neither edge is a threefold level that lies clear of the other bands, so no split-off energy is given."]}, "run_times": {"this_property": ["r²SCAN+SOC single point with band energies (28 atoms, 48 k-points, with a search for the band edges over many further k-points): 8 s on 16 vCPUs (AMD EPYC)."]}}